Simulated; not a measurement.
{"formula": "K2NaScF6", "space_group": "Fm-3m", "property": "Seebeck coefficient against doping and temperature", "of": {"carriers": "electrons"}, "method": {"name": "Boltzmann equation at a constant relaxation time, on r²SCAN's bands with spin–orbit coupling", "program": "The DFT code and BoltzTraP2 26.3.1", "known_error": "In our only tests with gaps over 1 eV in r²SCAN, on three oxides and TiCoSb, whose gaps reach 2.2 eV, it fell short of all 14 measured coefficients, typically by a third."}, "notes": ["BoltzTraP2 interpolated the bands from 36 k-points that symmetry leaves distinct, and misses further points near the edges by about 1 meV.", "Each mass is that of one parabolic band with as many electrons and the same conductivity or Seebeck coefficient.", "While one sign of carrier conducts, the coefficient depends on how the relaxation time changes with energy, and not on its length. The second set of values has scattering in proportion to the density of states, which in doped crystals missed measurements by more, nearly always falling short, and sometimes had the wrong sign.", "Doping only moves the Fermi level in the static crystal's bands, which is crude at 10²¹ per cm³. Phonon drag and polarons are left out, and whether the crystal can be so doped or so heated isn't calculated.", "The remaining notes are on the crystal's structure and ground state.", "The gap of a halide in r²SCAN is typically 25 to 35% too narrow, by our tests."], "caution": "Some of these results are doubtful; see the notes after them.", "values": {"net_doping_per_cm3": [1e+18, 1e+19, 1e+20, 1e+21], "seebeck_coefficient_microvolt_per_K": {"300 K": [-863, -665, -467, -271], "600 K": [-915, -717, -518, -320], "900 K": [-943, -745, -547, -348]}, "seebeck_coefficient_with_scattering_by_density_of_states_microvolt_per_K": {"300 K": [-915, -721, -526, -354], "600 K": [-1129, -932, -734, -536], "900 K": [-1108, -911, -712, -512]}, "conductivity_over_relaxation_time_1e18_per_ohm_m_s": {"300 K": [0.0015, 0.015, 0.15, 1.4], "600 K": [0.00081, 0.0081, 0.081, 0.79], "900 K": [0.00062, 0.0062, 0.062, 0.61]}, "fermi_level_above_the_conduction_band_bottom_eV": {"300 K": [-0.2, -0.15, -0.08, -0.02], "600 K": [-0.47, -0.35, -0.23, -0.11], "900 K": [-0.74, -0.56, -0.38, -0.2]}, "conductivity_mass_in_electron_masses": {"300 K": [19, 19, 19, 20], "600 K": [35, 35, 35, 36], "900 K": [46, 46, 46, 47]}, "seebeck_mass_in_electron_masses": {"300 K": [18, 18, 18, 17], "600 K": [13, 13, 13, 13], "900 K": [11, 11, 11, 11]}, "highest_power_factor_over_relaxation_time_1e10_W_per_m_K2_s": {"300 K": 10, "600 K": 8.1, "900 K": 7.3}, "doping_at_that_power_factor_per_cm3": {"300 K": 1e+21, "600 K": 1e+21, "900 K": 1e+21}, "seebeck_coefficient_at_that_power_factor_microvolt_per_K": {"300 K": -271, "600 K": -320, "900 K": -348}, "gap_of_these_bands_eV": 7.9}, "structure": {"cell": {"a": 8.436}, "sites": [["K", "8c", 0.25, 0.25, 0.25], ["Na", "4a", 0, 0, 0], ["Sc", "4b", 0.5, 0.5, 0.5], ["F", "24e", 0.2622, 0, 0]], "relaxed_in": "r²SCAN", "starting_structure": "a measured one from the Crystallography Open Database"}, "ground_state": {"method": "r²SCAN", "program": "dft", "energy_above_hull_meV_per_atom": 0, "magnetic_order": "none"}, "notes_on_the_results": {"notes": ["The electrons are so heavy that they may hop rather than move in bands, which the calculation assumes.", "The bands have a gap of 7.90 eV, against a gap of 7.92 eV without spin–orbit coupling.", "Within 0.3 eV of their bottom, the conduction bands have minima at Γ (one valley, shared by 4 bands).", "The highest power factor is sought among the dopings of 10¹⁷ to 10²¹ per cm³ that give the coefficient the carriers' own sign, and leave the Fermi level within 0.5 eV of the gap. At 300, 600 and 900 K it is still rising at one of those limits."]}, "run_times": {"this_property": ["r²SCAN+SOC single point with band energies, 2 runs (10 atoms, 4×4×4 k-mesh): 8 s (bands at 20 k-points) and 9 s (bands at 38 k-points) on 16 vCPUs (AMD EPYC).", "r²SCAN+SOC single point with band energies (10 atoms, 4×4×4 k-mesh, bands at 6 k-points): 12 s on 4 vCPUs (Intel Xeon).", "BoltzTraP2, band interpolation and Boltzmann transport (10 atoms, 15 bands, 36 irreducible k-points): 8 s on 4 vCPUs (AMD EPYC).", "BoltzTraP2, band interpolation and search for valleys (10 atoms, 15 bands, 36 irreducible k-points): 4 s on 4 vCPUs (AMD EPYC).", "Together these used 6.1 vCPU-minutes."]}}